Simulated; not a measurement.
{"material": "GaN with Be on 8.33% of the cation sites and Zr on 8.33% of the cation sites, stress-free", "series": ["GaN with 4 X on cation sites and 4 Zr on cation sites, in a cell of 48 formula units, stress-free: the element X changes", "GaN with 4 Be on cation sites and 4 X on cation sites, in a cell of 48 formula units, stress-free: the element X changes", "GaN with n Be on cation sites and n Zr on cation sites, in a cell of 48 formula units, stress-free: the number n changes"], "method": "Plane-wave PAW DFT in our DFT code, with static nuclei, in a neutral periodic cell of 48 formula units, Ga40Be4Zr4N48. Structures were searched with the learned potential PET-MAD, which also proposed the steps, and relaxed on r²SCAN+rVV10's forces at the k-point (¼, ¼, ¼). Values in r²SCAN, PBEsol and LDA are each relaxed again in that functional, on its own lattice, and HSE06's are single points on the r²SCAN+rVV10 structures. Energies, gaps and charges are taken on four k-points that include Γ, after a search for lower electronic states, which also tries spin in the main method, and in the others if the gap is narrow. A gap is between the last filled and the first empty level there, a defect's included. The smooth cutoff is centred at 570 eV, or 510 eV in HSE06. The cell's size and c/a are free, and it keeps its hexagonal or cubic shape. The cations are in one fixed quasi-random arrangement. Coordinations are Hoppe's effective ones, with their weighted bond lengths. The layered structure is the wurtzite's own cell, relaxed with each column's mean buckling held at zero, so it needn't be a minimum. Rock salt and zinc blende have a quasi-random arrangement of their own. Two cells' levels are lined up by the mean electrostatic potential at their N atoms. There is no vibrational, surface or interface energy.", "known_errors": ["The checks against measurements give mean differences, for r²SCAN+rVV10 unless another method is named. Our marks were set beforehand. A value's is in brackets, and changes between compositions or stresses have to be within 50% of their size, with 80% going the right way.", "The lattice constant a, against AlScN and GaScN films: 0.8% off on 13 values (mark 1%); the changes are 31% off; 9 of 9 go the right way. This met our marks.", "The ratio c/a, against AlScN, AlBN, GaScN and ZnMgO films: 0.9% off on 20 values (mark 1.5%); the changes are 33% off; 12 of 12 go the right way. This met our marks.", "The HSE06 gap, against AlScN, AlBN, AlYN and ZnMgO films: 12% off on 13 values (mark 10%); the changes are 39% off; 7 of 8 go the right way. This missed our marks.", "The dopant's share past which rock salt is lower than wurtzite, against where it first appears in films: 33% off on 4 values (mark 25%). This missed our marks. It's 49% against 35 to 40% in AlScN, 37% against 58% in ZnMgO, and 19% against 30% in AlCrN.", "Other dopants weren't checked, nor the effects of vacancies or strain.", "VASP's r²SCAN+rVV10 differs by 1% on 7 energies (of 339 meV per formula unit on average).", "In undoped crystals, on 33 energies (of 350 meV per formula unit on average), the differences from the RPA are 3% for r²SCAN+rVV10, 5% for r²SCAN, 9% for PBEsol, 6% for LDA and 4% for HSE06.", "A doped cell's stress-free phases are searched twice, the second time harder. So a lower form may remain.", "Another quasi-random arrangement of the dopants changed 36 energies between phases by 5% on average, and 27 meV per formula unit at most."], "energy_over_the_wurtzite_phase_meV_per_formula_unit": {"layered hexagonal (held flat)": {"r²SCAN+rVV10": 363.9, "r²SCAN": 367.3, "PBEsol": 344.3, "LDA": 358.3, "HSE06": 360.1, "methods_agree_on_the_sign": "yes"}, "rock salt": {"r²SCAN+rVV10": 703.2, "r²SCAN": 750.2, "PBEsol": 668.9, "LDA": 681.1, "HSE06": 751.3, "methods_agree_on_the_sign": "yes"}, "zinc blende": {"r²SCAN+rVV10": 8.3, "r²SCAN": 8.7, "PBEsol": 6.7, "LDA": 5.3, "HSE06": 13.6, "methods_agree_on_the_sign": "yes"}}, "lowest_of_these": {"r²SCAN+rVV10": "wurtzite", "r²SCAN": "wurtzite", "PBEsol": "wurtzite", "LDA": "wurtzite", "HSE06": "wurtzite"}, "changes": {"from": "GaN, stress-free", "the layered hexagonal (held flat) phase's energy over the wurtzite phase's, in meV per formula unit": {"r²SCAN+rVV10": -126.3, "r²SCAN": -128.1, "PBEsol": -123.8, "LDA": -128.7, "HSE06": -129.6, "methods_agree_on_the_sign": "yes"}, "the rock salt phase's energy over the wurtzite phase's, in meV per formula unit": {"r²SCAN+rVV10": -188.1, "r²SCAN": -196.9, "PBEsol": -191.6, "LDA": -199.5, "HSE06": -203.8, "methods_agree_on_the_sign": "yes"}, "the zinc blende phase's energy over the wurtzite phase's, in meV per formula unit": {"r²SCAN+rVV10": -5.4, "r²SCAN": -5.3, "PBEsol": -4.9, "LDA": -5.5, "HSE06": -5.3, "methods_agree_on_the_sign": "yes"}, "the wurtzite phase's gap, in eV": {"r²SCAN+rVV10": 0.04, "r²SCAN": 0.06, "PBEsol": 0.06, "LDA": 0.01, "HSE06": -0.02, "methods_agree_on_the_sign": "too close to tell"}, "the wurtzite phase's last filled and first empty levels, in eV": {"HSE06": [0.05, 0.02]}}, "phases": {"wurtzite": {"search": "PET-MAD relaxed 51 starts, of which 51 kept this phase, and r²SCAN+rVV10 refined 2.", "r²SCAN+rVV10": {"a_A": 3.189, "c_A": 5.149, "c_over_a": 1.615, "mean_u": 0.3789, "least_and_most_buckling_of_a_column_A": [0.54, 0.72], "volume_per_cation_site_A3": 22.67, "by_element": {"Ga": {"coordination": 4.0, "bond_A": 1.947, "bader_charge_e": 1.65}, "Be": {"coordination": 4.0, "bond_A": 1.829, "bader_charge_e": 1.73}, "Zr": {"coordination": 4.0, "bond_A": 2.049, "bader_charge_e": 2.29}, "N": {"coordination": 3.9, "bond_A": 1.943, "bader_charge_e": -1.71}}}, "r²SCAN": {"a_A": 3.195, "c_A": 5.16}, "PBEsol": {"a_A": 3.191, "c_A": 5.157}, "LDA": {"a_A": 3.162, "c_A": 5.113}, "gap_eV": {"r²SCAN+rVV10": 2.41, "r²SCAN": 2.42, "PBEsol": 1.95, "LDA": 2.14, "HSE06": 3.24}}, "layered hexagonal (held flat)": {"r²SCAN+rVV10": {"a_A": 3.298, "c_A": 4.762, "c_over_a": 1.444, "mean_u": 0.5, "least_and_most_buckling_of_a_column_A": [0.0, 0.0], "volume_per_cation_site_A3": 22.43, "by_element": {"Ga": {"coordination": 3.5, "bond_A": 1.939, "bader_charge_e": 1.69}, "Be": {"coordination": 3.0, "bond_A": 1.756, "bader_charge_e": 1.74}, "Zr": {"coordination": 4.2, "bond_A": 2.063, "bader_charge_e": 2.32}, "N": {"coordination": 3.4, "bond_A": 1.924, "bader_charge_e": -1.75}}}, "r²SCAN": {"a_A": 3.297, "c_A": 4.811}, "PBEsol": {"a_A": 3.303, "c_A": 4.762}, "LDA": {"a_A": 3.276, "c_A": 4.711}, "gap_eV": {"r²SCAN+rVV10": 1.87, "r²SCAN": 1.86, "PBEsol": 1.42, "LDA": 1.64, "HSE06": 2.66}, "last_filled_and_first_empty_levels'_shifts_from_the_wurtzite_phase_eV": {"HSE06": [0.52, -0.05]}}, "rock salt": {"search": "PET-MAD relaxed 59 starts, of which 59 kept this phase, and r²SCAN+rVV10 refined 5.", "r²SCAN+rVV10": {"a_A": 4.251, "volume_per_cation_site_A3": 19.21, "by_element": {"Ga": {"coordination": 5.8, "bond_A": 2.103, "bader_charge_e": 1.74}, "Zr": {"coordination": 5.8, "bond_A": 2.184, "bader_charge_e": 2.4}, "Be": {"coordination": 3.0, "bond_A": 1.718, "bader_charge_e": 1.73}, "N": {"coordination": 5.2, "bond_A": 2.068, "bader_charge_e": -1.79}}}, "r²SCAN": {"a_A": 4.264}, "PBEsol": {"a_A": 4.259}, "LDA": {"a_A": 4.221}, "gap_eV": {"r²SCAN+rVV10": 1.81, "r²SCAN": 1.89, "PBEsol": 1.31, "LDA": 1.32, "HSE06": 2.54}, "last_filled_and_first_empty_levels'_shifts_from_the_wurtzite_phase_eV": {"HSE06": [0.05, -0.65]}}, "zinc blende": {"search": "PET-MAD relaxed 51 starts, of which 51 kept this phase, and r²SCAN+rVV10 refined 2.", "r²SCAN+rVV10": {"a_A": 4.492, "volume_per_cation_site_A3": 22.66, "by_element": {"Ga": {"coordination": 4.0, "bond_A": 1.947, "bader_charge_e": 1.64}, "Zr": {"coordination": 4.0, "bond_A": 2.052, "bader_charge_e": 2.28}, "Be": {"coordination": 3.9, "bond_A": 1.821, "bader_charge_e": 1.73}, "N": {"coordination": 3.9, "bond_A": 1.942, "bader_charge_e": -1.7}}}, "r²SCAN": {"a_A": 4.501}, "PBEsol": {"a_A": 4.497}, "LDA": {"a_A": 4.456}, "gap_eV": {"r²SCAN+rVV10": 2.39, "r²SCAN": 2.39, "PBEsol": 1.94, "LDA": 2.14, "HSE06": 3.21}, "last_filled_and_first_empty_levels'_shifts_from_the_wurtzite_phase_eV": {"HSE06": [-0.12, -0.15]}}}, "r²SCAN+rVV10_structure_of_the_wurtzite_phase": {"cell_A": [[9.566, 0.0, 0.0], [0.0, 11.045, 0.0], [0.0, 0.0, 10.298]], "fractional_positions": {"Ga": "0.9975 0.9985 0.9974; 0.1679 0.2474 0.9989; 0.0032 0.1612 0.2516; 0.1694 0.4104 0.2488; 0.0026 0.9979 0.5019; 0.1686 0.2405 0.5021; 0.0017 0.1646 0.7500; 0.1698 0.4166 0.7528; 0.0031 0.5026 0.9949; 0.1656 0.7541 0.9883; 0.0020 0.6734 0.2538; 0.1677 0.9243 0.2565; 0.9996 0.5011 0.5061; 0.1684 0.7599 0.5093; 0.0039 0.6688 0.7489; 0.1739 0.9173 0.7452; 0.3378 0.0011 0.9973; 0.5021 0.2451 0.9943; 0.3334 0.1637 0.2554; 0.4970 0.4046 0.2484; 0.5003 0.2412 0.5066; 0.3366 0.1666 0.7459; 0.3386 0.4971 0.9822; 0.4994 0.7597 0.9837; 0.4990 0.9294 0.2531; 0.4955 0.7627 0.5129; 0.4963 0.9201 0.7499; 0.8299 0.2393 0.9934; 0.6636 0.1577 0.2468; 0.6631 0.9993 0.5005; 0.8323 0.2445 0.5057; 0.6613 0.1661 0.7541; 0.8299 0.4149 0.7531; 0.6607 0.4968 0.9860; 0.8332 0.7571 0.9927; 0.8322 0.9244 0.2468; 0.6666 0.4967 0.5140; 0.8346 0.7537 0.5069; 0.6592 0.6645 0.7502; 0.8292 0.9198 0.7550", "Be": "0.3342 0.0022 0.5037; 0.5024 0.4128 0.7567; 0.3346 0.6684 0.7569; 0.6651 0.0001 0.9984", "Zr": "0.3273 0.6681 0.2356; 0.3379 0.4999 0.5149; 0.8357 0.4113 0.2441; 0.6662 0.6725 0.2487", "N": "0.0016 0.9998 0.1881; 0.1659 0.2471 0.1897; 0.9985 0.1652 0.4397; 0.1618 0.4122 0.4392; 0.9997 0.9976 0.6899; 0.1665 0.2508 0.6893; 0.0016 0.1655 0.9384; 0.1657 0.4151 0.9406; 0.0109 0.5071 0.1877; 0.1556 0.7609 0.1825; 0.0020 0.6684 0.4423; 0.1756 0.9231 0.4441; 0.9991 0.4994 0.6930; 0.1778 0.7446 0.6955; 0.9982 0.6683 0.9378; 0.1677 0.9199 0.9356; 0.3312 0.0018 0.1866; 0.4998 0.2437 0.1865; 0.3344 0.1578 0.4432; 0.5091 0.4102 0.4365; 0.3346 0.0025 0.6771; 0.5004 0.2601 0.6932; 0.3323 0.1666 0.9364; 0.5014 0.4105 0.9282; 0.3351 0.4880 0.1830; 0.4984 0.7638 0.1802; 0.3340 0.6743 0.4367; 0.4911 0.9234 0.4416; 0.3414 0.5050 0.7089; 0.4885 0.7470 0.6987; 0.3333 0.6682 0.9385; 0.5092 0.9259 0.9389; 0.6657 0.9976 0.1782; 0.8342 0.2372 0.1855; 0.6680 0.1654 0.4368; 0.8331 0.4165 0.4450; 0.6655 0.0006 0.6869; 0.8328 0.2483 0.6928; 0.6655 0.1547 0.9420; 0.8345 0.4137 0.9466; 0.6565 0.4965 0.1820; 0.8418 0.7555 0.1854; 0.6634 0.6668 0.4497; 0.8326 0.9164 0.4370; 0.6574 0.4941 0.6994; 0.8313 0.7499 0.6935; 0.6665 0.6670 0.9429; 0.8237 0.9233 0.9431"}}, "run_times": ["one phase's search with PET-MAD, and its r²SCAN+rVV10 relaxations in our DFT code, 6 runs (96 atoms): 138 to 382 s each on 8 vCPUs (AMD EPYC 9755, Intel Xeon).", "one route's r²SCAN+rVV10 relaxations and elastic bands in our DFT code, with starts and steps from PET-MAD (96 atoms): 830 s on 8 vCPUs (AMD EPYC 9755).", "r²SCAN+rVV10 single points in our DFT code, with a search for lower electronic states and Bader charges (96 atoms): 935 s on 8 vCPUs (AMD EPYC 9755).", "the phases, bands and saddle relaxed again in r²SCAN, in our DFT code, with steps from PET-MAD (96 atoms): 954 s on 8 vCPUs (AMD EPYC 9755).", "r²SCAN single points in our DFT code, with a search for lower electronic states (96 atoms): 515 s on 8 vCPUs (AMD EPYC 9755).", "the phases, bands and saddle relaxed again in PBEsol, in our DFT code, with steps from PET-MAD (96 atoms): 412 s on 8 vCPUs (AMD EPYC 9755).", "PBEsol single points in our DFT code, with a search for lower electronic states (96 atoms): 106 s on 8 vCPUs (AMD EPYC 9755).", "the phases, bands and saddle relaxed again in LDA, in our DFT code, with steps from PET-MAD (96 atoms): 389 s on 8 vCPUs (AMD EPYC 9755).", "LDA single points in our DFT code, with a search for lower electronic states (96 atoms): 103 s on 8 vCPUs (AMD EPYC 9755).", "HSE06 single points in our DFT code, with a search for lower electronic states (96 atoms): 41 s on one H100."]}